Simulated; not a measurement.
{"formula": "GdRh3B2", "space_group": "P6/mmm", "property": "orbital make-up of the electronic states", "method": {"name": "r²SCAN, with Löwdin's projections of the states", "program": "our DFT code", "known_error": "In our tests on 61 crystals, our DFT code and VASP agreed within 0.05 eV on a centre and 1 point on a share nine times in ten, but another choice of orbitals often changes a share by 10 to 60% of itself, and typically moves a centre by 0.1 eV, or by 0.3 for an early metal's d and 0.7 for a metal's p."}, "notes": ["Our DFT code projects the states on free atoms' orbitals, made orthogonal by Löwdin's method, and our own script averages over energy, so counts and shares are approximate.", "A shell's centre is the mean energy of the middle 80% of its filled states, over all its element's atoms, and its marks are the means around their 10% and 90% points. Its count includes its share of the bonds, so a formally empty shell has one too.", "r²SCAN puts Gd's filled 4f states about 3 eV too high, and its empty ones too low.", "Energies are from the Fermi level, and states are counted down to −12 eV, or −17 for Gd 5d and B 2p. A shell may have gaps between its marks, so its centre is a mean and needn't be a level. Weight in a distant band can pull a mark far out, and the centre too.", "Densities of states are of both spins, and are converged to about 5%, except beside narrow peaks and in dips. Those at the Fermi level are averaged over about 0.1 eV, so beside a steep edge they take in its tail.", "The rest of the states lies in shells that aren't named, such as most elements' outer s, or in no orbital, as between the atoms. Most metals' empty p shells aren't projected on, so their neighbours' counts and shares take in part of that weight.", "The d shell of Gd is wide enough to take in part of the neighbours' states, so its weight in the filled states and at the Fermi level can be too high.", "These states are calculated without spin–orbit coupling, which would split Gd 4f.", "The remaining notes are on the crystal's structure and ground state.", "r²SCAN can choose the wrong magnetic order in a metal."], "values": {"filled_shells": {"Gd 5d": {"electrons_per_atom": 2.1, "centre_eV": -2.89, "lower_mark_eV": -6.7, "upper_mark_eV": -0.3}, "Gd 4f": {"electrons_per_atom": 7.1, "centre_eV": -5.15, "lower_mark_eV": -5.3, "upper_mark_eV": -4.9}, "Rh 4d": {"electrons_per_atom": 8.2, "centre_eV": -3.38, "lower_mark_eV": -6.2, "upper_mark_eV": -1.4}, "B 2p": {"electrons_per_atom": 2.4, "centre_eV": -4.42, "lower_mark_eV": -6.5, "upper_mark_eV": -1.3}}, "states_at_the_fermi_level_per_eV_per_atom": 0.5, "mean_states_per_eV_per_atom_in_ranges_from_the_fermi_level": {"−1.5 to 0 eV": 0.41, "−0.3 to 0 eV": 0.47, "0 to 0.3 eV": 0.42, "0 to 1.5 eV": 0.41}, "shares_at_the_fermi_level_percent": {"Rh 4d": 51, "B 2p": 19, "Gd 5d": 18, "Gd 4f": 1, "the rest": 10}, "states_at_the_fermi_level_per_eV_per_atom_of_its_element": {"Gd 5d": 0.56, "Gd 4f": 0.043, "Rh 4d": 0.51, "B 2p": 0.29}}, "structure": {"cell": {"a": 5.461, "c": 3.055}, "sites": [["Gd", "1a", 0, 0, 0], ["Rh", "3g", 0.5, 0, 0.5], ["B", "2c", "1/3", "2/3", 0]], "relaxed_in": "r²SCAN", "starting_structure": "a measured one from the Crystallography Open Database"}, "ground_state": {"method": "r²SCAN", "program": "our DFT code", "energy_above_hull_meV_per_atom": 2, "magnetic_order": "ferromagnetic"}, "notes_on_the_results": {"notes": ["Within 1.5 eV of the Fermi level the density of states, per eV and atom and averaged over about 0.1 eV, is highest (0.91) at the lower end of that range. Within 1.5 eV of the Fermi level it is lowest (0.24) at −0.55 eV."]}, "run_times": {"this_property": ["Our DFT code, r²SCAN single point with density of states (6 atoms, 768 k-points, 4,116-point k-mesh for the density of states, spin-polarised): 21 s on 16 vCPUs (AMD EPYC)."]}}